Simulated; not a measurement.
{"formula": "RbCoF3", "space_group": "Cmcm", "property": "band gap", "method": {"name": "HSE06, without phonons or spin–orbit coupling", "program": "dft", "known_error": "In our tests on 44 magnetic insulators of 3d metals, HSE06 missed the measured gap, mostly an edge of absorption, by 0.7 eV on average, and was usually too wide."}, "notes": ["The least direct gap is taken within one spin.", "Excitations within a partly filled d shell can absorb light far below this gap.", "Coordinates of k are in the reciprocal axes of the conventional cell.", "The remaining notes are on the crystal's structure and ground state.", "The crystal's structure is within 0.1 Å of space group P6_3/mmc.", "r²SCAN+U can choose the wrong magnetic order, or give one to a crystal that really has none.", "With a U, an order of the d orbitals can distort a crystal far more than it really does."], "caution": "Some of these results are doubtful; see the notes after them.", "structure": {"cell": {"a": 5.903, "b": 10.235, "c": 14.494}, "sites": [["Rb", "4c", 0, 0.0007, 0.25], ["Rb", "8f", 0, 0.3323, 0.0937], ["Co", "4a", 0, 0, 0], ["Co", "8f", 0, 0.3339, 0.6549], ["F", "4c", 0, 0.5164, 0.25], ["F", "8f", 0, 0.1654, 0.5801], ["F", "8g", 0.2273, 0.7403, 0.25], ["F", "16h", 0.2492, 0.0843, 0.0788]], "relaxed_in": "r²SCAN+U (U = 2.3 eV on Co)", "starting_structure": "a calculated one from the Materials Project"}, "values": {"band_gap_eV": 4.96, "gap_type": "indirect, but nearly direct", "valence_top_at": "zone-boundary point k = (0.5, 0.5, 0)", "conduction_bottom_at": "Γ", "least_direct_gap_eV": 4.99, "least_direct_gap_at": "Γ", "sizes_of_the_largest_moments_within_atomic_spheres_μB": {"Co": 2.65}}, "measured": ["Measured on RbCoF3 (phase not stated): ordered moment 3 μB (for Co, 4.2 K)."], "ground_state": {"method": "r²SCAN+U", "program": "dft", "energy_above_hull_meV_per_atom": 9, "band_gap_eV": 3.84, "magnetic_order": "ferrimagnetic"}, "notes_on_the_results": {"notes": ["Those differ slightly, which adds to the error of any difference between the runs, and can by itself fail a check.", "Both edges belong to the minority spin.", "HSE06 was started in more than one way, since it can stay in whichever state of an open shell it begins with.", "The run that is given began from a filling of the orbitals that a search in PBEsol+U had found, with a U on the d or f orbitals in its semilocal first stage alone.", "It ends 6.7 meV per atom below the state that HSE06 reaches from r²SCAN+U's moments alone, on the same structure.", "The remaining notes are on the crystal's structure and ground state.", "The crystal's relaxation began in space group P6_3/mmc with 30 atoms in the primitive cell, and didn't keep that symmetry.", "The crystal lies 9 meV per atom above another structure of this formula, one built by analogy with a form of NaCoF₃, in space group Pm-3m."]}, "run_times": {"this_property": ["HSE06 single point with band energies (30 atoms, 16 k-points, bands at 3 k-points, spin-polarised): 75 s on 16 vCPUs (AMD EPYC).", "PBEsol+U single point (30 atoms, 9 k-points, spin-polarised): 60 s on 4 vCPUs (Intel Xeon).", "PBEsol+U single point (30 atoms, 9 k-points, spin-polarised): 13 s on 16 vCPUs (Intel Xeon).", "PBEsol+U search for the lowest filling of the orbitals (30 atoms, 9 k-points, spin-polarised, light settings): 11 min on 4 vCPUs (Intel Xeon).", "HSE06 single point with band energies (30 atoms, 16 k-points, bands at 3 k-points, spin-polarised): 7.0 min on 16 vCPUs (Intel Xeon).", "Together these used 3.1 vCPU-hours."]}}